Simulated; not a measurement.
{"formula": "Sc6CrO12", "space_group": "R-3", "property": "relaxed structure and formation energy", "method": {"name": "r²SCAN", "program": "dft", "known_error": "On oxides and halides in our tests, it missed measured formation enthalpies by 0.07 eV per atom and volumes by 1% on average. Its competing phases and elements may have used any of our builds. Put on one zero, their energies agreed within 0.13 meV per atom in nine of ten, but about one magnetic run in fifty ended in another state."}, "notes": ["A learned potential took the relaxation's first steps, and DFT finished it. No distortion of lower symmetry was looked for, except any that an order of spins or orbitals brings, so the crystal may be unstable against one.", "The hull is built from a list of measured and predicted phases of these elements, in the same method. Most of those were relaxed by a learned potential and then loosely by DFT, which in a few left the potential's cell as it was.", "In our tests the cohesive energies of 22 transition metals missed by 0.4 eV per atom on average, and a compound carries its elements' errors in proportion.", "A label such as O1 counts that element's sites, in the structure's order.", "Our list of phases has no other structure of this formula, so none was compared."], "structure": {"cell": {"a": 9.105, "c": 8.683}, "sites": [["Sc", "18f", 0.0392, 0.2549, 0.6417], ["Cr", "3a", 0, 0, 0], ["O", "18f", 0.0321, 0.1821, 0.8837], ["O", "18f", 0.0272, 0.2198, 0.3967]], "relaxed_in": "r²SCAN", "before_relaxation": {"source": "a guess, made by putting other elements into a known structure and scaling its cell", "space_group": "R-3", "cell": {"a": 9.224, "c": 8.715}, "sites": [["Sc", "18f", 0.033, 0.2503, 0.6382], ["Cr", "3a", 0, 0, 0], ["O", "18f", 0.0247, 0.1859, 0.8789], ["O", "18f", 0.0246, 0.2166, 0.3944]]}}, "values": {"formation_energy_eV_per_atom": -3.33, "energy_above_hull_meV_per_atom": 89, "cohesive_energy_eV_per_atom": 6.58, "band_gap_eV": 1.08, "gap_is_direct": false, "least_direct_gap_eV": 1.14, "density_g_per_cm3": 4.1, "volume_Å3_per_atom": 10.94, "magnetic_order": "none", "dimensions_of_bonding": 3, "is_polar": false, "nearest_neighbours_Å": {"Cr–O": 1.84, "Sc–O": 2.02}, "neighbours": {"Sc": "7 O (6 at 2.02 to 2.22 and 1 at 2.57 Å)", "Cr": "6 O at 1.84 Å [CrO₆ octahedron]", "O1": "1 Cr at 1.84 Å and 3 Sc (1 at 2.19, 1 at 2.22 and 1 at 2.57 Å)", "O2": "4 Sc at 2.02 to 2.15 Å"}, "shortest_distances_of_other_pairs_Å": {"Sc–Sc": 3.28, "Sc–Cr": 3.35}, "lowest_mixture_of_other_formulas": [{"formula": "Sc2O3", "space_group": "Ia-3", "share_of_atoms": 0.702, "formation_energy_eV_per_atom": -3.857, "structure_is_from": "the Materials Project"}, {"formula": "Sc2Cr3O12", "space_group": "R32", "share_of_atoms": 0.298, "formation_energy_eV_per_atom": -2.385, "structure_is_from": "our own calculations"}], "energy_above_that_mixture_meV_per_atom": 89}, "notes_on_the_results": {"notes": ["Through its 7 O, Sc shares edges with 8 Sc and 1 Cr, and corners with 2 Sc and 1 Cr. Through its 6 O, Cr shares edges with 6 Sc, and corners with 6 Sc.", "The formation energy is relative to hcp Sc (ferromagnetic in r²SCAN, unlike the real metal; the moments lower that metal by about 40 meV per Sc atom), antiferromagnetic bcc Cr and O₂ molecules.", "No moments survive from a start with parallel spins.", "The band gap is indirect, from Γ to the zone-boundary point k = (0.5, 0.5, 0). The least direct gap lies at Γ. Here k is in the reciprocal axes of the conventional cell.", "At its size, the gap in r²SCAN is typically 20 to 40% too narrow, by our tests, and can be under half the real one."]}, "run_times": {"relaxation_and_ground_state": ["The learned potential PET-OMat, first guess at the structure, which DFT may not use (19 atoms): 8 s on 4 vCPUs (Intel Xeon).", "r²SCAN single point, 2 runs (19 atoms): 13 s (54 k-points, spin-polarised) and 14 s (176 k-points) on 4 vCPUs (AMD EPYC).", "r²SCAN relaxation (19 atoms, 100 k-points, 6 steps): 9 s on 16 vCPUs (AMD EPYC).", "r²SCAN single point with band energies, 2 runs (19 atoms, 54 k-points): 7 s (bands at 66 k-points) and 9 s (bands at 70 k-points) on 16 vCPUs (AMD EPYC).", "Together these used 9.0 vCPU-minutes."]}}